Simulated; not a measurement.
{"formula": "BaYS2", "space_group": "R3m", "property": "plasma frequency and Fermi velocity", "method": {"name": "r²SCAN+rVV10", "program": "The DFT code and BoltzTraP2 26.3.1", "known_error": "In our tests on 28 metals, its plasma frequencies missed the measured ones by 13% in the median and were mostly too high, most of all in the magnets Fe and FeSn, at 1.7 and 2.6 times the measured."}, "notes": ["BoltzTraP2 interpolated the bands from 213 irreducible k-points. The sums over the Fermi surface are at 300 K, without spin–orbit coupling. The plasma frequency is Drude's, unscreened. All electrons are taken to have one mean free path λ, which isn't calculated. Correlations that make electrons heavier are left out."], "caution": "The crystal's structure or ground state is in some doubt; see the notes after the results.", "values": {"plasma_frequency_eV": 3.66, "rms_fermi_velocity_1e5_m_per_s": 5.0, "resistivity_times_mean_free_path_1e-16_ohm_m2": 19.8, "lowest_plasma_frequency_eV": 2.66, "highest_plasma_frequency_eV": 4.07, "resistivity_times_mean_free_path_along_best_axis_1e-16_ohm_m2": 16.7, "resistivity_times_mean_free_path_along_worst_axis_1e-16_ohm_m2": 31.3}, "structure": {"cell": {"a": 4.016, "c": 22.144}, "sites": [["Ba", "3a", 0, 0, 0], ["Y", "3a", 0, 0, 0.173], ["S", "3a", 0, 0, 0.574], ["S", "3a", 0, 0, 0.7678]], "relaxed_in": "r²SCAN+rVV10", "starting_structure": "a calculated one from the Alexandria database"}, "ground_state": {"method": "r²SCAN+rVV10", "program": "dft", "energy_above_hull_meV_per_atom": 86, "magnetic_order": "none"}, "notes_on_the_results": {"notes": ["The plasma frequency is 4.07 eV in the ab plane and 2.66 along c, with a root mean square of 3.66. On their own k-mesh, these sums have 0.53 states per eV and atom at the Fermi level.", "The resistivity times λ is 16.7 × 10⁻¹⁶ Ω m² in the ab plane and 31.3 along c, with a harmonic mean of 19.8.", "The remaining notes are on the crystal's structure and ground state.", "Another structure of this formula, one from Alexandria in space group R-3m, lies 78 meV per atom below the crystal."]}, "run_times": {"this_property": ["r²SCAN+rVV10 single point with band energies, 3 runs (4 atoms, 500 k-points): from 13 s (bands at 98 k-points) to 28 s (bands at 213 k-points) on 4 vCPUs (Intel Xeon), summing to 56 s.", "BoltzTraP2, band interpolation and Boltzmann transport, 2 runs (4 atoms): 3 s (1 band, 98 irreducible k-points) and 3 s (2 bands, 213 irreducible k-points) on 4 vCPUs (AMD EPYC).", "Together these used 4.1 vCPU-minutes."]}}